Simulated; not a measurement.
{"formula": "Tl3AgMg2F9", "space_group": "C2/m", "property": "refractive index and optical absorption", "method": {"name": "r²SCAN by independent particles, moved to HSE06's gap, without excitons, local fields, phonons or spin–orbit coupling", "program": "dft", "known_error": "We have no test on magnets, and in our tests on 54 other crystals with direct gaps over 1.2 eV, it missed the refractive index measured below the gap by 3% on average."}, "notes": ["The onsets share the error of HSE06's gap. We have no test on such magnets, and in our tests on 44 magnetic insulators of 3d metals HSE06 missed the measured gap by 0.7 eV on average.", "The remaining notes are on the crystal's structure and ground state.", "r²SCAN can choose the wrong magnetic order, or give one to a crystal that really has none."], "caution": "Some of these results are doubtful; see the notes after them.", "values": {"refractive_index_at_long_wavelengths": 1.84, "electronic_permittivity": 3.4, "refractive_index_at_589_nm": 1.83, "refractive_index_at_589_nm_by_polarisation": {"along c": 1.81, "along b": 1.83, "along a": 1.84}, "birefringence_at_long_wavelengths": 0.126, "birefringence_at_589_nm": 0.023, "abbe_number": null, "onset_of_direct_absorption_at_1_per_μm_eV": 1.49, "onset_above_band_gap_eV": 0.02, "onset_of_direct_absorption_at_10_per_μm_eV": 4.84, "direct_absorption_at_589_nm_per_μm": 0.72, "efficiency_of_an_ideal_solar_cell_0.5_μm_thick_by_direct_absorption_percent": 23.4}, "structure": {"cell": {"a": 10.141, "b": 5.914, "c": 7.271, "beta": 92.33}, "sites": [["Tl", "2a", 0, 0, 0], ["Tl", "4i", 0.3357, 0, 0.3408], ["Ag", "2c", 0, 0, 0.5], ["Mg", "4i", 0.3317, 0, 0.8491], ["F", "2b", 0, 0.5, 0], ["F", "4e", 0.25, 0.25, 0], ["F", "4i", 0.1636, 0, 0.6806], ["F", "8j", 0.0995, 0.2637, 0.3163]], "relaxed_in": "r²SCAN", "starting_structure": "a calculated one from the Alexandria database"}, "ground_state": {"method": "r²SCAN", "program": "dft", "energy_above_hull_meV_per_atom": 50, "magnetic_order": "antiferromagnetic"}, "notes_on_the_results": {"notes": ["Every transition is moved up by 1.03 eV, which makes the least direct gap 1.49 eV, as in HSE06. That is also its band gap, to within 0.02 eV.", "The transition across r²SCAN's least direct gap is weak: its Kane energy 2|p|²/m is 0.05 eV, as a mean over polarisations. No transition at that point up to 3.0 eV higher has a mean Kane energy of 1 eV.", "Some polarisation reaches 1 per μm at 1.49 eV, but from 2.78 to 3.07 eV none does, and only at 3.56 eV do they all. The first polarisation lies at 30° from a and the last at 31° from a, 62° apart. In between, the strongest absorption falls back to 0.37 per μm, at 3.04 eV.", "Up to 8 eV, the mean ε₂, smoothed by 0.1 eV, has 5 peaks, of which the lowest in energy and the most prominent are 0.68 at 1.6 eV, 0.49 at 2.5 eV, 0.73 at 4.9 eV and 3.7 at 7.3 eV.", "Light of 589 nm lies above the direct gap, so the index there is the real part of a complex one, which we haven't tested and which can change fast with the wavelength. The mean index doesn't rise from 656 nm to 486, where it is 1.78 and 1.70, so it has no Abbe number.", "Sunlight (AM1.5G) offers 29.8 mA/cm² above the band gap of 1.48 eV, of which a film 500 nm thick on a mirror, with no reflection at its front, absorbs 21.7. With only the radiative loss of a perfect absorber with that gap, a film's efficiency would be 23.4%. That is as uncertain as the absorption near the edge.", "The shift exceeds the gap that it corrects, so the strength of the absorption near the edge is uncertain. Where that absorption is strong, the index is uncertain too, even at long wavelengths. In a magnet one shift for all transitions is crude, and those within an ion's own shell, which colour many such crystals, are missing. If p, d or f levels of Tl form a band edge, spin–orbit coupling mixes them, which can brighten a weak or forbidden transition, though not one that parity forbids, and can shrink the spread between polarisations.", "A weaker band lies below the main absorption, and the onset at 1 per μm may be either's.", "The remaining notes are on the crystal's structure and ground state.", "The crystal's relaxation began in space group P-3m1 with 15 atoms in the primitive cell, and didn't keep that symmetry.", "The ground state's band edges weren't searched for again with spin–orbit coupling, so its gap with that may be too wide.", "Without a U, the gap in r²SCAN of a compound with moments on an open d shell can be several times too narrow."]}, "run_times": {"this_property": ["HSE06 single point with band energies (30 atoms, 24 k-points, bands at 4 k-points, spin-polarised): 97 s on 16 vCPUs (Intel Xeon).", "r²SCAN single point with independent-particle optics (30 atoms, 108 k-points, 233 bands, k·p interpolation between the k-points, spin-polarised): 2.8 min on 16 vCPUs (Intel Xeon).", "r²SCAN single point with independent-particle optics (30 atoms, 108 k-points, 1 k-point for the optics, 35 empty bands, spin-polarised): 1.8 min on 16 vCPUs (Intel Xeon).", "Together these used 99 vCPU-minutes."]}}